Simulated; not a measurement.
{"fragment": "P", "formula": "P", "face": "θ-CuAl₂(001)", "about": "Part of a network of reactions for the thermal atomic layer deposition of CuAl2 on itself. The slab was cut from the crystal at rev-vdW-DF2's lattice (a = 6.044, c = 4.870 Å), and is 7.1 Å thick, with its lowest 55% of atoms held and Al outermost. In rev-vdW-DF2 it had the lowest surface energy of 29 endings of 9 low-index faces that aren't polar, each in its smallest cell, at chemical potentials midway between those of the film's equilibria with its two neighbouring solids. In rev-vdW-DF2's tests of this slab with Cl, CO and an adatom, a finer k-mesh than the energies' moved an energy of adsorption by up to 0.07 eV (5.8%), a wider cell (where the site was the same) by 0.02 eV (1.8%), and more held layers by 0.10 eV (8.0%), where the percentages are of those energies' mean size. The film is taken to be this form of the crystal, though it may grow in another, or be amorphous.", "method": "Plane-wave PAW DFT. rev-vdW-DF2 made the structures and vibrations, from starts that learned potentials proposed, and r²SCAN+rVV10, optB88-vdW and RPBE are single points on those structures. optB88-vdW is close kin to rev-vdW-DF2, so their agreement shows little, and RPBE has no dispersion, so it binds large fragments too weakly. A star marks what is adsorbed. Each fragment is alone in its cell on a clean face, where a film that grows is crowded and rough. Energies are electronic, with no zero-point energy unless they say so. The slab is Al64Cu24, with its lowest 48 atoms held, in a cell of 1.46 nm² by 22.5 Å, with a dipole correction. Its k-mesh is 3×3 for structures and 3×3 for energies, which are extrapolated from a Gaussian smearing of 0.2 eV. Each energy had a search for lower electronic states. rev-vdW-DF2's also tested for a magnet, and the other methods have spin only where it found one. Free molecules and solids were relaxed in rev-vdW-DF2 too, in cells and meshes of their own, and each method has one cutoff for them and the slab. Atoms count as bonded within 1.22 times the sum of their covalent radii plus 0.1 Å, and hollows of different stacking aren't told apart. Wavenumbers are with the slab held still, so by the reduced mass the stretch of a bond to one of its atoms is too low, by up to about half where that atom is much the lighter.", "search": "The learned potential PET-MAD relaxed 32 starts, which were made by docking it at random sites. Another learned potential relaxed 48 more starts. DFT relaxed 2 of the proposed structures.", "known_errors": ["Against 9 binding energies of H, O and small molecules on Ru, Rh and Ir, derived from measurements, the mean absolute error was 0.33 eV (29% of the mean size) in rev-vdW-DF2, 0.49 (43%) in r²SCAN+rVV10, 0.33 (29%) in optB88-vdW and 0.29 (25%) in RPBE. In rev-vdW-DF2, all of them were too strong. RPBE's error is mostly that of NH₃ and two alkanes, which it binds too weakly or not at all. In rev-vdW-DF2, 7 differences between them of over 0.2 eV (0.61 on average) were 25% off, and 100% had the right sign. So rev-vdW-DF2 missed our pass mark (0.2 eV and 25%, with differences under 50% off and 85% right in sign). Trends between faces are barely tested. No measured case had a halogen, a precursor or a large ligand, or was on Mo or a compound.", "No measured case had B, Si, P, a bare cluster or a C–C scission, and the error in an energy of formation grows with each atom.", "A random 75 early fragments were searched again, about three times as hard and from another seed. In rev-vdW-DF2 that found a state over 0.1 eV lower (3% of a mean formation energy) in 6 of them, by at most 0.8 eV. The larger ones among them had had about 50 to 65 starts on PET-MAD, where later ones have 112."], "formation_energy_eV": {"reaction": "PH3(g) → P* + 1.5 H2(g)", "rev-vdW-DF2": -1.46, "r²SCAN+rVV10": -1.51, "optB88-vdW": -1.52, "RPBE": -1.28, "range": "0.24 eV, 17% of their mean size (0.06 eV without RPBE)", "signs": "agree"}, "in_rev-vdW-DF2": {"bonded": "P to 3 Al", "bonds_to_the_slab_Å": {"P1–Al(s)": [2.34, 2.34, 2.42]}, "bader_charge_e": -1.84, "work_function_eV": {"clean": 4.06, "with_it": 4.34}, "largest_move_of_a_slab_atom_Å": 0.56, "wavenumbers_cm-1": "205 242 310", "poses_and_their_eV_above_it_on_the_structures_mesh": [["P to 3 Al", 0.0], ["P to 4 Al and 1 Cu", 0.17]], "structure_Å": "P1 0.00 0.00 1.80; Al(s) -1.51 -0.66 0.14; Al(s) 0.66 1.52 0.14; Al(s) 1.38 -1.38 0.36"}, "run_times": ["a search for a fragment's poses with the learned potential PET-MAD (89 atoms): 66 s on 16 vCPUs (AMD EPYC).", "relaxations with a learned potential, and not DFT (89 atoms): 2 s on one shared H100.", "rev-vdW-DF2 relaxation of a slab, 3 runs (88 to 89 atoms): 45 to 89 s each on 16 vCPUs (AMD EPYC).", "rev-vdW-DF2 single point on a slab, with a search for lower electronic states, 3 runs (88 to 89 atoms): 23 to 241 s each on 16 vCPUs (AMD EPYC).", "r²SCAN+rVV10 single point on a slab, with a search for lower electronic states, 2 runs (88 to 89 atoms): 96 to 168 s each on 16 vCPUs (AMD EPYC).", "optB88-vdW single point on a slab, with a search for lower electronic states, 2 runs (88 to 89 atoms): 29 to 54 s each on 16 vCPUs (AMD EPYC).", "RPBE single point on a slab, with a search for lower electronic states, 2 runs (88 to 89 atoms): 28 to 33 s each on 16 vCPUs (AMD EPYC).", "rev-vdW-DF2 force constants of an adsorbate by finite differences in the DFT code (89 atoms): 172 s on 16 vCPUs (AMD EPYC)."]}